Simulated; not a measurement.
{"formula": "Na2CeO3", "space_group": "C2/m", "property": "spin–orbit splittings at the band edges", "method": {"name": "r²SCAN with spin–orbit coupling", "program": "dft", "known_error": "In our tests on 11 semiconductors with no atom heavier than tellurium, r²SCAN's split-off energies were typically 5% under the measured ones (in Carrier and Wei, arXiv:cond-mat/0403409), while its gaps are usually too narrow, and its spin splittings have had only one test against measurement (Sakano et al., arXiv:1205.3005)."}, "notes": ["The bands, and so the gap, were made self-consistent with spin–orbit coupling, with no atom moved.", "The crystal has an inversion, which with time reversal keeps every level twofold, so no band's spins are split.", "Coordinates of k are in the reciprocal axes of the conventional cell.", "The remaining notes are on the crystal's structure and ground state.", "The gap in r²SCAN is typically 20 to 30% too narrow, by our tests."], "values": {"r²SCAN_gap_without_the_coupling_eV": 2.63, "r²SCAN_gap_with_the_coupling_eV": 2.55, "valence_top_at": "zone-boundary point k = (0, 0, 0.5)", "conduction_bottom_at": "zone-boundary point k = (0, 0, 0.5)", "valence_spin_splitting_meV": 0, "valence_spin_splitting_coefficient_α_eV_Å": 0, "conduction_spin_splitting_meV": 0, "conduction_spin_splitting_coefficient_α_eV_Å": 0}, "structure": {"cell": {"a": 6.02, "b": 10.38, "c": 5.835, "beta": 110.5}, "sites": [["Na", "2a", 0, 0, 0], ["Na", "2d", 0, 0.5, 0.5], ["Na", "4g", 0, 0.3426, 0], ["Ce", "4h", 0, 0.1674, 0.5], ["O", "4i", 0.2128, 0, 0.7231], ["O", "8j", 0.2444, 0.1813, 0.2825]], "relaxed_in": "r²SCAN", "starting_structure": "a calculated one from the Alexandria database"}, "ground_state": {"method": "r²SCAN", "program": "dft", "energy_above_hull_meV_per_atom": 0, "magnetic_order": "none"}, "notes_on_the_results": {"notes": ["Without the coupling, neither edge is a threefold level that lies clear of the other bands, so no split-off energy is given."]}, "run_times": {"this_property": ["r²SCAN+SOC single point with band energies (12 atoms, 4×4×4 k-mesh, with a search for the band edges over many further k-points): 8 s on 16 vCPUs (AMD EPYC)."]}}